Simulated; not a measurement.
{"formula": "LiInCr4S8", "space_group": "F-43m", "property": "effective masses", "method": {"name": "r²SCAN without spin–orbit coupling or phonons, as the bare bands' conductivity masses, averaged over each edge's carriers at 300 K", "program": "The DFT code and BoltzTraP2 26.3.1", "known_error": "We have no test on magnets or on bands as narrow as its holes', whose masses depend strongly on the functional, and whose real carriers often hop as small polarons."}, "notes": ["The distance to the next band is the least at one k-point, among the states within 0.1 eV of the edge.", "A density-of-states mass is that of one band with both spins which would hold as many carriers.", "Spin–orbit coupling on its heavy atoms can change the masses markedly.", "The moments are held in their order, which a real crystal may have lost at 300 K. Another order, even of nearly the same energy, can halve or double a heavy mass.", "Coordinates of k are in the reciprocal axes of the conventional cell.", "The remaining notes are on the crystal's structure and ground state.", "r²SCAN can choose the wrong magnetic order, or give one to a crystal that really has none."], "caution": "Some of these results are doubtful; see the notes after them.", "structure": {"cell": {"a": 10.188}, "sites": [["Li", "4a", 0, 0, 0], ["In", "4c", 0.25, 0.25, 0.25], ["Cr", "16e", 0.6295, 0.6295, 0.6295], ["S", "16e", 0.3892, 0.3892, 0.3892], ["S", "16e", 0.863, 0.863, 0.863]], "relaxed_in": "r²SCAN", "starting_structure": "a calculated one from the Materials Project"}, "values": {"electron_mass_mₑ": 0.31, "electron_density_of_states_mass_mₑ": 0.19, "effective_density_of_conduction_states_at_300_K_per_cm3": 2e+18, "conduction_bottom_at": "Γ", "distance_to_the_next_conduction_band_of_its_spin_eV": 0.76, "distance_to_the_conduction_bottom_of_the_other_spin_eV": 0.39, "hole_mass_mₑ": 4.6, "hole_density_of_states_mass_mₑ": 11, "effective_density_of_valence_states_at_300_K_per_cm3": 9.2e+20, "valence_top_at": "near k = (0.53, 0.53, 0)", "distance_to_the_next_valence_band_of_its_spin_eV": 0.0, "distance_to_the_valence_top_of_the_other_spin_eV": 0.28}, "ground_state": {"method": "r²SCAN", "program": "dft", "energy_above_hull_meV_per_atom": 0, "magnetic_order": "ferromagnetic"}, "notes_on_the_results": {"notes": ["HSE06 puts the valence top at Γ, so the holes' masses may differ from these.", "The gap of these bands, 0.97 eV, is well under HSE06's, 1.66, but HSE06 can overstate the gaps of such compounds, so either may be the nearer.", "The remaining notes are on the crystal's structure and ground state.", "The gap depends on the magnetic order: on the k-points of the final runs in r²SCAN, an order with opposed spins at +5.9 meV per Cr has a gap about 0.7 eV wider than the given order's.", "Without a U, the gap in r²SCAN of a compound with moments on an open d shell can be several times too narrow."]}, "run_times": {"this_property": ["r²SCAN single point with band energies, 6 runs (14 atoms, 6×6×6 k-mesh, spin-polarised): from 7 s (bands at 14 k-points) to 1.7 min (bands at 320 k-points) on 16 vCPUs, summing to 4.3 min.", "BoltzTraP2, band interpolation and Boltzmann transport (14 atoms, 10 bands, 281 irreducible k-points): 9 s on 4 vCPUs (AMD EPYC).", "Together these used 70 vCPU-minutes."]}}